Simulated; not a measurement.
{"material": "amorphous SiO₂/largely crystalline HfO₂ with an oxide layer of 50% Ag and 50% Mg", "family": "dipole layers between amorphous silica and largely crystalline hafnia", "design": {"dopant": "Mg", "codopant": "Ag", "share": 50}, "added_cations_1e14_per_cm2": {"Ag": 3.63, "Mg": 3.63}, "method": "Learned potentials made this structure. NEP89 quenched the two films, and PET-MAD relaxed them, and then, with every mass set to 25 u, melted the middle of the stack at 5000 K, held it at 3200 K for 4.5 ps, cooled it to 1400 K in 9 ps and then to 100 K, and relaxed it. r²SCAN at 500 eV (PAW, Γ point, dipole correction) then relaxed it for up to 12 steps, towards 0.12 eV/Å. Atoms tagged 0 stayed where the potentials put them, and those tagged 2 moved as one body. The undoped stacks' and crystalline oxides' values were calculated beforehand in the DFT code, with the same PAW files. A threshold shift is the vacuum step of a blank, which is the same stack with a layer of HfO₂, less this stack's.", "check_against_measurements": "This method missed its check: for six elements, differences between mean shifts were 0.32 V off, where 0.25 was allowed and predicting no change gives 0.44. That supports a large change's direction, and not its size. The other quantities are unchecked. No measured shift was compared for Ag.", "limits": "There is no silicon channel, gate metal or fixed charge, and the layer was put at the interface by hand. The potentials have no explicit long-range electrostatics. PET-MAD's energies favour large dipoles more than r²SCAN's do, so it probably exaggerates differences between layers. The slab's free faces can set its gap. The melt's height is fixed by an assumed volume for each oxide, which the added thickness mostly repeats.", "note": "This is one small glass. Its step scatters from glass to glass by 0.6 to 1.2 V, depending on the layer, so only the mean of many is a prediction. A state's shares are as the DFT code divides it among the atoms, and another division would give other shares.", "zero_of_the_shifts": "The blank only adds HfO₂ to HfO₂, which should shift nothing, yet its vacuum step lies 0.26 ± 0.05 V from that of the stack with no layer, for an unknown cause. So the zero of these shifts is unsure by about that much, and those from the blank were mostly more negative than the measured ones.", "threshold_shift_of_all_cells_V": {"mean": -0.776, "standard_error": 0.081, "cells": 123, "mean_from_the_stack_with_no_layer": -0.506}, "r2SCAN": {"vacuum_step_hafnia_less_silica_eV": -1.359, "slab_gap_eV": 2.771, "highest_filled_state_shares": {"Si": 0.0, "O": 0.43, "Hf": 0.05, "Ag": 0.52, "Mg": 0.0}, "lowest_empty_state_shares": {"Si": 0.03, "O": 0.39, "Hf": 0.05, "Ag": 0.49, "Mg": 0.05}, "threshold_shift_V": 0.398, "largest_force_left_eV_per_angstrom": 0.107, "dopants": {"Ag": {"effective_coordination_number": 2.84, "oxygen_bond_angstrom": 2.286, "share_of_its_oxygens_on_Si": 0.5, "share_of_its_oxygens_on_Hf": 0.5}, "Mg": {"effective_coordination_number": 3.67, "oxygen_bond_angstrom": 1.997, "share_of_its_oxygens_on_Si": 0.79, "share_of_its_oxygens_on_Hf": 0.21}}, "Si_O_Si_bridges": 42, "oxygens_on_one_Si": 12, "O_O_bonds": 0}, "structure_from_the_learned_potentials": {"cell_angstrom": [10.5, 10.5, 28.0], "elements": "Si O Si O O Si Si O Si O O O O Si O Si O O O O Si O Si O O Si Si Si O O O O Si O O Si O O O Si O O O Si O Si O O O O O O O Si Si O O O O O O O Si Si Si O Si O O Si O O Hf Hf Hf Hf Hf O O O Hf Hf O Hf Hf O O O O O O Hf O O O O O O Hf Hf O Hf O O O O O O Hf O O O Hf O Hf O Hf Hf O O O O O Hf O Hf O O O O O Hf Hf O Hf Hf O O O O O O O O Ag Ag O O O Mg Mg O Ag Ag Mg O Mg O", "tags": "11110010100100000000010111100001010100101010001010110011000111111111001122212222211122112112121211111212111212122212112122121212122112212111212211111111111111", "positions_angstrom": [[6.82, 4.678, 8.892], [4.351, 3.478, 11.931], [1.342, 3.344, 9.321], [10.333, 4.742, 14.545], [0.617, 8.298, 5.627], [5.634, 7.336, 8.307], [8.035, 0.97, 13.862], [6.863, 6.361, 8.757], [10.125, 9.401, 13.718], [8.092, 10.269, 7.703], [0.619, 5.64, 5.762], [4.892, 8.046, 9.591], [3.835, 1.949, 5.136], [0.667, 4.243, 6.592], [4.625, 6.351, 7.481], [8.202, 0.136, 6.108], [4.425, 3.103, 7.378], [7.179, 9.641, 5.297], [0.771, 4.534, 8.191], [8.822, 2.155, 8.337], [4.677, 1.736, 8.216], [5.475, 4.213, 9.612], [8.435, 2.931, 6.97], [3.021, 9.948, 9.224], [8.003, 0.445, 10.222], [1.349, 9.072, 11.146], [4.149, 3.455, 10.338], [1.352, 7.004, 6.223], [7.817, 1.752, 5.986], [5.42, 7.312, 5.135], [9.778, 3.491, 6.27], [0.918, 10.486, 10.442], [3.579, 0.453, 5.779], [4.214, 10.227, 13.755], [2.006, 3.444, 6.16], [4.024, 9.26, 10.325], [9.753, 10.49, 5.628], [1.272, 7.04, 7.856], [2.927, 8.799, 11.461], [5.799, 8.831, 5.701], [5.062, 10.19, 11.176], [2.869, 7.014, 5.674], [2.758, 4.07, 9.772], [7.788, 0.97, 8.751], [6.238, 1.427, 8.54], [0.658, 9.84, 6.124], [8.034, 4.842, 9.974], [2.009, 0.063, 5.57], [9.25, 7.202, 8.514], [0.725, 9.852, 7.733], [6.519, 8.916, 12.861], [8.901, 10.294, 13.052], [3.978, 0.544, 7.357], [3.627, 3.347, 5.982], [8.529, 6.52, 9.84], [1.579, 1.822, 8.616], [5.976, 8.555, 7.294], [4.214, 4.76, 5.383], [7.401, 4.099, 7.493], [2.593, 1.269, 15.41], [8.003, 7.545, 10.916], [4.116, 1.956, 9.714], [8.903, 4.018, 14.159], [0.272, 6.963, 9.094], [5.499, 10.145, 12.812], [9.094, 2.344, 13.93], [1.557, 0.2, 8.944], [10.131, 5.964, 10.291], [4.566, 9.791, 5.218], [4.319, 6.324, 5.879], [0.402, 3.155, 10.559], [0.964, 8.002, 10.056], [6.834, 4.364, 21.333], [9.421, 2.61, 22.432], [4.171, 9.613, 22.424], [10.367, 2.715, 18.691], [9.423, 9.61, 22.429], [8.274, 0.864, 22.857], [5.425, 6.111, 20.849], [2.703, 6.112, 21.044], [1.587, 4.363, 21.336], [10.47, 6.035, 18.744], [8.422, 4.566, 12.705], [5.26, 2.444, 18.728], [9.42, 6.109, 22.431], [5.465, 4.366, 22.808], [9.634, 8.042, 14.453], [9.093, 4.515, 18.689], [0.214, 7.865, 22.798], [8.956, 2.601, 17.124], [0.945, 2.462, 17.003], [1.587, 7.864, 21.328], [9.378, 7.842, 19.065], [8.273, 4.363, 22.86], [4.288, 0.57, 18.254], [0.214, 4.359, 22.805], [1.124, 4.359, 19.247], [7.924, 0.612, 15.391], [0.216, 6.608, 15.352], [7.978, 0.793, 17.377], [1.386, 0.963, 19.186], [6.836, 7.858, 21.329], [6.732, 9.51, 17.247], [2.7, 2.615, 21.048], [6.665, 7.833, 19.226], [9.331, 6.532, 16.786], [1.826, 9.682, 17.349], [0.176, 2.605, 20.85], [2.542, 1.212, 17.427], [7.955, 6.109, 21.038], [7.778, 4.357, 15.251], [5.422, 2.621, 20.848], [6.838, 0.863, 21.33], [2.7, 9.614, 21.036], [5.478, 9.596, 18.773], [5.463, 0.865, 22.797], [0.157, 9.664, 18.688], [8.057, 7.926, 17.59], [8.274, 7.856, 22.857], [6.198, 4.346, 19.025], [7.95, 2.615, 21.043], [3.024, 7.867, 22.855], [6.671, 0.853, 19.205], [4.171, 2.615, 22.434], [6.799, 6.2, 17.258], [1.585, 0.863, 21.33], [9.405, 0.853, 18.897], [3.024, 0.862, 22.855], [6.583, 1.009, 13.091], [0.173, 9.614, 20.844], [5.465, 7.864, 22.801], [7.634, 4.191, 17.245], [2.547, 7.627, 17.376], [3.023, 4.366, 22.865], [4.172, 6.114, 22.434], [5.336, 6.249, 18.616], [5.423, 9.609, 20.841], [3.853, 5.99, 17.363], [1.399, 7.769, 19.106], [3.543, 2.927, 18.001], [0.18, 6.108, 20.851], [6.464, 2.5, 17.162], [0.214, 0.858, 22.804], [7.947, 9.61, 21.047], [2.557, 4.278, 16.547], [6.359, 3.938, 12.442], [4.185, 8.122, 18.518], [1.208, 6.069, 17.101], [0.543, 8.849, 12.503], [2.494, 9.827, 14.699], [9.552, 4.257, 11.119], [1.946, 7.817, 15.384], [7.231, 6.778, 13.027], [3.731, 2.15, 13.646], [0.541, 1.727, 15.204], [0.541, 10.399, 14.565], [7.786, 9.448, 11.362], [9.298, 9.558, 17.177]]}, "structure_after_r2SCAN": {"cell_angstrom": [10.5, 10.5, 28.0], "elements": "Si O Si O O Si Si O Si O O O O Si O Si O O O O Si O Si O O Si Si Si O O O O Si O O Si O O O Si O O O Si O Si O O O O O O O Si Si O O O O O O O Si Si Si O Si O O Si O O Hf Hf Hf Hf Hf O O O Hf Hf O Hf Hf O O O O O O Hf O O O O O O Hf Hf O Hf O O O O O O Hf O O O Hf O Hf O Hf Hf O O O O O Hf O Hf O O O O O Hf Hf O Hf Hf O O O O O O O O Ag Ag O O O Mg Mg O Ag Ag Mg O Mg O", "tags": "11110010100100000000010111100001010100101010001010110011000111111111001122212222211122112112121211111212111212122212112122121212122112212111212211111111111111", "positions_angstrom": [[6.818, 4.678, 8.888], [4.321, 3.495, 11.921], [1.358, 3.349, 9.308], [10.282, 4.689, 14.455], [0.617, 8.298, 5.627], [5.634, 7.336, 8.307], [7.965, 0.965, 13.77], [6.863, 6.361, 8.757], [10.045, 9.39, 13.659], [8.092, 10.269, 7.703], [0.619, 5.64, 5.762], [4.874, 8.028, 9.584], [3.835, 1.949, 5.136], [0.667, 4.243, 6.592], [4.625, 6.351, 7.481], [8.202, 0.136, 6.108], [4.425, 3.103, 7.378], [7.179, 9.641, 5.297], [0.771, 4.534, 8.191], [8.822, 2.155, 8.337], [4.677, 1.736, 8.216], [5.48, 4.214, 9.615], [8.435, 2.931, 6.97], [3.006, 9.938, 9.198], [7.994, 0.434, 10.217], [1.314, 9.097, 11.119], [4.148, 3.458, 10.328], [1.352, 7.004, 6.223], [7.817, 1.752, 5.986], [5.42, 7.312, 5.135], [9.778, 3.491, 6.27], [0.938, 10.539, 10.446], [3.579, 0.453, 5.779], [4.145, 10.226, 13.708], [2.006, 3.444, 6.16], [3.991, 9.24, 10.304], [9.753, 10.49, 5.628], [1.272, 7.04, 7.856], [2.884, 8.756, 11.418], [5.799, 8.831, 5.701], [5.017, 10.178, 11.147], [2.869, 7.014, 5.674], [2.776, 4.08, 9.733], [7.788, 0.97, 8.751], [6.238, 1.427, 8.54], [0.658, 9.84, 6.124], [8.054, 4.839, 9.939], [2.009, 0.063, 5.57], [9.221, 7.186, 8.474], [0.725, 9.852, 7.733], [6.453, 8.907, 12.844], [8.837, 10.285, 12.974], [3.978, 0.544, 7.357], [3.627, 3.347, 5.982], [8.513, 6.516, 9.815], [1.586, 1.831, 8.594], [5.976, 8.555, 7.294], [4.214, 4.76, 5.383], [7.401, 4.099, 7.493], [2.507, 1.271, 15.299], [7.984, 7.542, 10.888], [4.119, 1.955, 9.716], [8.837, 3.999, 14.072], [0.241, 6.993, 9.067], [5.439, 10.147, 12.781], [9.021, 2.334, 13.823], [1.552, 0.214, 8.933], [10.131, 5.994, 10.27], [4.566, 9.791, 5.218], [4.319, 6.324, 5.879], [0.439, 3.162, 10.564], [0.876, 8.081, 10.004], [6.7, 4.341, 21.202], [9.287, 2.588, 22.301], [4.036, 9.59, 22.293], [10.248, 2.703, 18.564], [9.289, 9.587, 22.298], [8.14, 0.841, 22.726], [5.29, 6.089, 20.718], [2.569, 6.09, 20.913], [1.453, 4.341, 21.205], [10.365, 6.013, 18.613], [8.384, 4.59, 12.63], [5.132, 2.423, 18.592], [9.286, 6.086, 22.3], [5.331, 4.344, 22.677], [9.532, 8.012, 14.342], [8.974, 4.517, 18.561], [0.08, 7.843, 22.667], [8.819, 2.586, 17.042], [0.818, 2.434, 16.876], [1.453, 7.841, 21.197], [9.259, 7.82, 18.942], [8.139, 4.341, 22.729], [4.181, 0.556, 18.116], [0.08, 4.336, 22.674], [0.996, 4.339, 19.117], [7.845, 0.611, 15.293], [0.14, 6.575, 15.233], [7.866, 0.771, 17.28], [1.269, 0.949, 19.061], [6.702, 7.836, 21.198], [6.624, 9.485, 17.115], [2.566, 2.593, 20.917], [6.55, 7.819, 19.094], [9.246, 6.527, 16.65], [1.725, 9.662, 17.234], [0.042, 2.583, 20.719], [2.428, 1.2, 17.323], [7.821, 6.087, 20.907], [7.702, 4.336, 15.147], [5.287, 2.599, 20.717], [6.703, 0.841, 21.199], [2.566, 9.591, 20.905], [5.361, 9.576, 18.633], [5.329, 0.842, 22.666], [0.051, 9.646, 18.552], [7.958, 7.904, 17.462], [8.14, 7.834, 22.726], [6.089, 4.325, 18.895], [7.815, 2.592, 20.912], [2.89, 7.844, 22.724], [6.553, 0.828, 19.076], [4.037, 2.592, 22.303], [6.694, 6.183, 17.13], [1.45, 0.84, 21.199], [9.292, 0.826, 18.78], [2.89, 0.839, 22.724], [6.51, 1.002, 13.01], [0.038, 9.592, 20.713], [5.33, 7.841, 22.67], [7.508, 4.168, 17.141], [2.444, 7.589, 17.253], [2.889, 4.344, 22.734], [4.038, 6.091, 22.303], [5.231, 6.232, 18.477], [5.289, 9.586, 20.71], [3.767, 5.968, 17.218], [1.29, 7.734, 18.978], [3.4, 2.92, 17.925], [0.045, 6.086, 20.72], [6.33, 2.485, 17.026], [0.08, 0.836, 22.673], [7.812, 9.588, 20.916], [2.548, 4.236, 16.287], [6.293, 4.056, 12.451], [4.079, 8.103, 18.367], [1.117, 6.027, 16.967], [0.506, 8.858, 12.468], [2.413, 9.814, 14.621], [9.571, 4.266, 11.085], [1.854, 7.798, 15.265], [7.212, 6.813, 13.038], [3.627, 2.209, 13.616], [0.477, 1.742, 15.057], [0.448, 10.388, 14.516], [7.727, 9.428, 11.335], [9.197, 9.536, 17.055]]}, "run_times": ["melt and quench of 2 cells with the learned potential PET-MAD, 64 runs (158 atoms): 2,712 to 5,168 s each on 4 vCPUs (AMD EPYC, Intel Xeon).", "r²SCAN relaxation, 124 runs (158 atoms): 103 to 993 s each on 16 vCPUs (AMD EPYC, Intel Xeon).", "HSE06 single point, 3 runs (158 atoms): 887 to 1,082 s each on 16 vCPUs (Intel Xeon)."]}